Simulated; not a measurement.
{"formula": "Na4OBr2", "space_group": "I4/mmm", "property": "Seebeck coefficient against doping and temperature", "of": {"carriers": "electrons"}, "method": {"name": "Boltzmann equation at a constant relaxation time, on r²SCAN's bands with spin–orbit coupling", "program": "The DFT code and BoltzTraP2 26.3.1", "known_error": "In our only tests with gaps over 1 eV in r²SCAN, on three oxides and TiCoSb, whose gaps reach 2.2 eV, it fell short of all 14 measured coefficients, typically by a third."}, "notes": ["BoltzTraP2 interpolated the bands from 69 k-points that symmetry leaves distinct, and misses further points near the edges by about 1 meV.", "Each mass is that of one parabolic band with as many electrons and the same conductivity or Seebeck coefficient.", "The values without an axis are for grains of all orientations side by side.", "While one sign of carrier conducts, the coefficient depends on how the relaxation time changes with energy, and not on its length. The second set of values has scattering in proportion to the density of states, which in doped crystals missed measurements by more, nearly always falling short, and sometimes had the wrong sign.", "The highest power factor is sought among the dopings of 10¹⁷ to 10²¹ per cm³ that give the coefficient the carriers' own sign, and leave the Fermi level within 0.5 eV of the gap.", "Doping only moves the Fermi level in the static crystal's bands, which is crude at 10²¹ per cm³. Phonon drag and polarons are left out, and whether the crystal can be so doped or so heated isn't calculated.", "The remaining notes are on the crystal's structure and ground state.", "The gap in r²SCAN is typically 20 to 30% too narrow, by our tests."], "caution": "Some of these results are doubtful; see the notes after them.", "values": {"net_doping_per_cm3": [1e+18, 1e+19, 1e+20, 1e+21], "seebeck_coefficient_microvolt_per_K": {"300 K": [-355, -170, -48, null], "600 K": [-445, -252, -92, null], "900 K": [-499, -304, -129, null]}, "seebeck_coefficient_with_scattering_by_density_of_states_microvolt_per_K": {"300 K": [-306, -130, -28, null], "600 K": [-396, -205, -59, null], "900 K": [-448, -253, -87, null]}, "seebeck_coefficient_by_axis_microvolt_per_K": {"a": {"300 K": [-355, -170, -48, null], "600 K": [-445, -252, -92, null], "900 K": [-499, -304, -129, null]}, "c": {"300 K": [-355, -170, -48, null], "600 K": [-445, -252, -92, null], "900 K": [-499, -303, -129, null]}}, "conductivity_over_relaxation_time_1e18_per_ohm_m_s": {"300 K": [0.081, 0.8, 7.4, null], "600 K": [0.078, 0.78, 7.3, null], "900 K": [0.076, 0.75, 7.2, null]}, "conductivity_over_relaxation_time_by_axis_1e18_per_ohm_m_s": {"a": {"300 K": [0.082, 0.81, 7.5, null], "600 K": [0.079, 0.79, 7.4, null], "900 K": [0.077, 0.76, 7.3, null]}, "c": {"300 K": [0.079, 0.79, 7.3, null], "600 K": [0.077, 0.76, 7.2, null], "900 K": [0.074, 0.74, 7.0, null]}}, "fermi_level_above_the_conduction_band_bottom_eV": {"300 K": [-0.04, 0.04, 0.22, null], "600 K": [-0.14, -0.01, 0.21, null], "900 K": [-0.26, -0.07, 0.19, null]}, "conductivity_mass_in_electron_masses": {"300 K": [0.35, 0.35, 0.38, null], "600 K": [0.36, 0.36, 0.38, null], "900 K": [0.37, 0.37, 0.39, null]}, "seebeck_mass_in_electron_masses": {"300 K": [0.34, 0.34, 0.35, null], "600 K": [0.34, 0.34, 0.35, null], "900 K": [0.35, 0.35, 0.36, null]}, "highest_power_factor_over_relaxation_time_1e10_W_per_m_K2_s": {"300 K": 2.4, "600 K": 6.7, "900 K": 12}, "doping_at_that_power_factor_per_cm3": {"300 K": 2e+19, "600 K": 5e+19, "900 K": 9e+19}, "seebeck_coefficient_at_that_power_factor_microvolt_per_K": {"300 K": -133, "600 K": -132, "900 K": -136}, "gap_of_these_bands_eV": 2.66}, "structure": {"cell": {"a": 4.484, "c": 14.853}, "sites": [["Na", "4c", 0, 0.5, 0], ["Na", "4e", 0, 0, 0.1521], ["O", "2a", 0, 0, 0], ["Br", "4e", 0, 0, 0.3495]], "relaxed_in": "r²SCAN", "starting_structure": "a measured one from the Crystallography Open Database"}, "ground_state": {"method": "r²SCAN", "program": "dft", "energy_above_hull_meV_per_atom": 1, "magnetic_order": "none"}, "notes_on_the_results": {"notes": ["The bands have a gap of 2.66 eV, against a gap of 2.68 eV without spin–orbit coupling.", "Within 0.3 eV of their bottom, the conduction bands have minima at Γ (one valley).", "A null Seebeck coefficient at one doping is where the Fermi level would lie over 0.5 eV beyond the gap, which wasn't calculated."]}, "run_times": {"this_property": ["r²SCAN+SOC single point with band energies, 2 runs (7 atoms, 75 k-points): 4 s (bands at 47 k-points) and 8 s (bands at 30 k-points) on 16 vCPUs.", "r²SCAN+SOC single point with band energies (7 atoms, 75 k-points, bands at 16 k-points): 12 s on 4 vCPUs (Intel Xeon).", "BoltzTraP2, band interpolation and Boltzmann transport (7 atoms, 4 bands, 69 irreducible k-points): 4 s on 4 vCPUs (AMD EPYC).", "BoltzTraP2, band interpolation and search for valleys (7 atoms, 4 bands, 69 irreducible k-points): 3 s on 4 vCPUs (AMD EPYC).", "Together these used 4.5 vCPU-minutes."]}}